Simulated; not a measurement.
{"material": "amorphous SiO₂/largely crystalline HfO₂ with an oxide layer of 75% Gd and 25% Ba", "family": "dipole layers between amorphous silica and largely crystalline hafnia", "design": {"dopant": "Ba", "codopant": "Gd", "share": 75}, "added_cations_1e14_per_cm2": {"Ba": 1.81, "Gd": 5.44}, "method": "Learned potentials made this structure. NEP89 quenched the two films, and PET-MAD relaxed them, and then, with every mass set to 25 u, melted the middle of the stack at 5000 K, held it at 3200 K for 4.5 ps, cooled it to 1400 K in 9 ps and then to 100 K, and relaxed it. r²SCAN in VASP at 420 eV (PAW, Γ point, dipole correction) then relaxed it for up to 12 steps, towards 0.12 eV/Å. Atoms tagged 0 stayed where the potentials put them, and those tagged 2 moved as one body. A threshold shift is the vacuum step of a blank, which is the same stack with a layer of HfO₂, less this stack's. The learned potential is poor for open 4f shells, so it melted Y in place of Gd, and only the DFT relaxation tells the two apart. There Gd is trivalent, with its 4f electrons held in the core, so their levels are left out of the gap. Our DFT code has no PAW file of Eu, Gd or Yb with 4f in the core, so VASP calculated these cells. The undoped ones are our DFT code's.", "check_against_measurements": "This method missed its check: for six elements, differences between mean shifts were 0.32 V off, where 0.25 was allowed and predicting no change gives 0.44. That supports a large change's direction, and not its size. The other quantities are unchecked. No measured shift was compared for Ba. Measured with Gd alone, in other stacks: about −0.35 V from a cap of unknown dose, though +0.11 V without the gate's silicon overlayer (Caraveo-Frescas et al., Applied Physics Letters, 2012).", "limits": "There is no silicon channel, gate metal or fixed charge, and the layer was put at the interface by hand. The potentials have no explicit long-range electrostatics. PET-MAD's energies favour large dipoles more than r²SCAN's do, so it probably exaggerates differences between layers. The slab's free faces can set its gap. The melt's height is fixed by an assumed volume for each oxide, which the added thickness mostly repeats.", "note": "This is one small glass. Its step scatters from glass to glass by 0.6 to 1.2 V, depending on the layer, so only the mean of many is a prediction. A state's shares are of its weight inside VASP's PAW spheres, and another division would give other shares.", "zero_of_the_shifts": "The blank only adds HfO₂ to HfO₂, which should shift nothing, yet its vacuum step lies 0.26 ± 0.05 V from that of the stack with no layer, for an unknown cause. So the zero of these shifts is unsure by about that much, and those from the blank were mostly more negative than the measured ones.", "threshold_shift_of_all_cells_V": {"mean": -0.857, "standard_error": 0.074, "cells": 128, "mean_from_the_stack_with_no_layer": -0.592}, "r2SCAN": {"vacuum_step_hafnia_less_silica_eV": -0.387, "slab_gap_eV": 4.076, "highest_filled_state_shares": {"Si": 0.0, "O": 0.9, "Hf": 0.09, "Ba": 0.0, "Gd": 0.01}, "lowest_empty_state_shares": {"Si": 0.11, "O": 0.33, "Hf": 0.16, "Ba": 0.03, "Gd": 0.37}, "threshold_shift_V": -2.015, "largest_force_left_eV_per_angstrom": 0.294, "dopants": {"Ba": {"effective_coordination_number": 5.35, "oxygen_bond_angstrom": 2.697, "share_of_its_oxygens_on_Si": 0.9, "share_of_its_oxygens_on_Hf": 0.1}, "Gd": {"effective_coordination_number": 5.16, "oxygen_bond_angstrom": 2.308, "share_of_its_oxygens_on_Si": 0.58, "share_of_its_oxygens_on_Hf": 0.42}}, "Si_O_Si_bridges": 40, "oxygens_on_one_Si": 16, "O_O_bonds": 0}, "structure_from_the_learned_potentials": {"cell_angstrom": [10.5, 10.5, 29.0], "elements": "Si O O O O O Si Si Si O O Si O O O O Si O Si O O Si Si O O O Si O O Si O O Si Si O Si O Si O O Si Si Si O O O O O Si O O O O O O O O O Si O O O Si O Si O Si O O O Si O Hf Hf Hf O O O O O O O O O O O O Hf Hf Hf O O Hf Hf Hf O Hf Hf O Hf Hf O O O O O Hf O O O Hf Hf O Hf O O O Hf O Hf O O O O O O O O Hf O O O O O O Hf Hf Hf O Hf O O O O Ba Gd Gd Gd O O O O O Gd O Gd Ba O O Gd O O O", "tags": "1110001011101001010110000001010001111000110010010101001010110110100101012222112221122111111211222121212111221111211122122111122222122121222111221111111111111111111", "positions_angstrom": [[6.425, 5.318, 14.2], [9.008, 5.24, 9.64], [4.674, 10.449, 9.765], [1.648, 9.165, 5.422], [3.771, 7.743, 5.044], [7.476, 1.032, 5.685], [0.864, 4.223, 13.534], [8.667, 5.42, 8.098], [4.385, 9.089, 10.62], [1.345, 0.769, 11.916], [2.491, 4.149, 13.948], [5.131, 8.196, 5.831], [0.211, 8.807, 11.554], [7.151, 5.95, 7.978], [3.136, 3.356, 6.988], [8.239, 8.352, 12.526], [9.757, 3.975, 6.076], [7.554, 4.252, 13.862], [4.71, 3.02, 6.96], [3.335, 4.962, 11.573], [1.952, 4.204, 9.298], [0.182, 9.459, 6.038], [2.316, 7.725, 5.74], [6.136, 0.165, 7.707], [9.752, 8.157, 5.701], [8.655, 4.036, 7.264], [6.038, 0.501, 6.148], [3.921, 1.372, 12.576], [9.465, 2.635, 5.271], [1.818, 4.852, 10.818], [4.958, 1.707, 6.022], [1.26, 6.576, 5.321], [10.224, 6.617, 5.886], [2.799, 0.279, 12.549], [7.384, 7.111, 17.989], [3.518, 5.195, 13.217], [7.324, 6.58, 11.034], [5.891, 5.716, 6.99], [1.317, 1.88, 8.289], [0.708, 3.971, 6.793], [5.704, 1.068, 9.082], [7.704, 6.292, 16.633], [0.189, 0.71, 8.448], [9.818, 6.382, 7.457], [7.549, 10.179, 14.213], [0.458, 9.828, 7.614], [9.933, 0.17, 5.322], [6.621, 1.676, 10.221], [9.016, 1.282, 6.039], [0.887, 3.99, 11.886], [6.062, 6.858, 5.815], [10.257, 0.366, 9.918], [9.345, 1.273, 7.659], [4.539, 5.926, 7.881], [3.863, 7.814, 9.708], [2.402, 7.455, 7.351], [6.353, 6.785, 13.446], [9.585, 5.311, 5.148], [0.053, 10.423, 11.422], [4.983, 4.623, 13.702], [4.741, 8.423, 7.402], [3.19, 9.39, 11.688], [6.803, 7.608, 12.125], [5.104, 2.772, 8.504], [8.846, 9.666, 13.366], [5.697, 9.625, 5.325], [1.774, 3.389, 7.858], [1.176, 6.316, 10.809], [5.662, 4.224, 6.39], [5.694, 8.644, 11.524], [3.788, 7.325, 8.158], [9.204, 0.342, 12.279], [4.343, 4.455, 23.516], [7.843, 9.707, 23.534], [6.092, 1.79, 22.419], [7.843, 0.675, 22.142], [1.734, 7.952, 15.584], [1.114, 4.76, 18.078], [6.094, 8.413, 23.903], [4.344, 3.202, 21.931], [7.846, 8.457, 21.949], [6.935, 10.329, 17.185], [3.982, 7.54, 17.947], [6.09, 5.602, 23.949], [6.089, 0.356, 23.955], [0.75, 2.192, 18.404], [6.344, 5.684, 15.824], [2.679, 5.934, 18.6], [4.483, 3.551, 19.835], [0.609, 8.435, 19.67], [6.246, 4.471, 19.859], [4.343, 0.674, 22.134], [0.799, 3.645, 19.791], [9.685, 0.899, 18.487], [4.342, 9.709, 23.531], [0.842, 0.676, 22.135], [0.842, 4.456, 23.521], [7.887, 3.424, 19.9], [4.345, 8.454, 21.948], [5.959, 0.762, 18.648], [7.841, 4.454, 23.52], [2.631, 4.683, 20.194], [2.592, 0.359, 23.952], [6.091, 1.936, 20.309], [4.489, 2.171, 18.22], [2.807, 5.621, 16.333], [2.594, 7.045, 22.428], [9.589, 3.163, 23.894], [9.202, 9.508, 19.118], [0.394, 5.767, 13.886], [3.566, 7.419, 15.912], [7.772, 8.106, 19.731], [9.596, 8.415, 23.905], [4.499, 8.446, 19.75], [9.513, 1.879, 20.297], [8.263, 7.497, 15.676], [7.843, 5.93, 22.136], [9.592, 1.793, 22.423], [2.606, 7.534, 20.204], [9.594, 7.046, 22.429], [2.594, 5.603, 23.949], [9.552, 7.287, 20.333], [6.334, 9.606, 19.738], [9.514, 4.496, 19.845], [1.125, 10.204, 18.782], [2.594, 3.163, 23.887], [0.838, 3.203, 21.937], [9.594, 0.358, 23.956], [2.593, 1.792, 22.418], [7.842, 3.203, 21.934], [7.846, 2.162, 18.24], [9.592, 5.603, 23.949], [0.844, 5.928, 22.135], [9.618, 1.196, 16.445], [0.843, 8.453, 21.947], [6.962, 9.052, 15.773], [0.843, 9.71, 23.53], [6.093, 7.045, 22.428], [6.091, 3.161, 23.888], [2.562, 1.11, 18.431], [8.782, 5.078, 16.697], [2.672, 2.079, 20.208], [4.344, 5.928, 22.13], [2.593, 8.415, 23.901], [6.237, 1.745, 13.098], [0.49, 6.063, 16.366], [1.469, 8.109, 13.438], [4.109, 3.422, 16.351], [5.993, 7.209, 20.331], [3.336, 6.723, 13.72], [0.97, 7.302, 18.139], [5.146, 8.58, 15.441], [4.202, 4.666, 18.17], [9.612, 6.795, 11.077], [4.073, 10.229, 18.823], [8.14, 2.963, 16.049], [6.326, 4.319, 10.31], [2.313, 10.151, 13.967], [2.542, 1.684, 16.442], [0.864, 1.057, 15.127], [10.157, 9.404, 14.235], [0.153, 3.047, 14.382], [6.054, 2.64, 15.723]]}, "structure_after_r2SCAN": {"cell_angstrom": [10.5, 10.5, 29.0], "elements": "Si O O O O O Si Si Si O O Si O O O O Si O Si O O Si Si O O O Si O O Si O O Si Si O Si O Si O O Si Si Si O O O O O Si O O O O O O O O O Si O O O Si O Si O Si O O O Si O Hf Hf Hf O O O O O O O O O O O O Hf Hf Hf O O Hf Hf Hf O Hf Hf O Hf Hf O O O O O Hf O O O Hf Hf O Hf O O O Hf O Hf O O O O O O O O Hf O O O O O O Hf Hf Hf O Hf O O O O Ba Gd Gd Gd O O O O O Gd O Gd Ba O O Gd O O O", "tags": "1110001011101001010110000001010001111000110010010101001010110110100101012222112221122111111211222121212111221111211122122111122222122121222111221111111111111111111", "positions_angstrom": [[6.031, 5.111, 13.809], [8.976, 5.165, 9.642], [4.524, 10.509, 9.673], [1.648, 9.165, 5.422], [3.771, 7.743, 5.044], [7.476, 1.032, 5.685], [0.389, 4.1, 13.205], [8.667, 5.42, 8.098], [4.218, 9.162, 10.535], [0.944, 0.619, 12.172], [1.962, 4.112, 13.776], [5.131, 8.196, 5.831], [-0.119, 8.717, 11.388], [7.151, 5.95, 7.978], [3.136, 3.356, 6.988], [7.952, 8.148, 12.547], [9.757, 3.975, 6.076], [7.012, 4.095, 13.055], [4.71, 3.02, 6.96], [3.11, 4.797, 11.506], [1.892, 4.285, 9.201], [0.182, 9.459, 6.038], [2.316, 7.725, 5.74], [6.136, 0.165, 7.707], [9.752, 8.157, 5.701], [8.655, 4.036, 7.264], [6.038, 0.501, 6.148], [3.569, 1.429, 12.499], [9.465, 2.635, 5.271], [1.645, 4.84, 10.711], [4.958, 1.707, 6.022], [1.26, 6.576, 5.321], [10.224, 6.617, 5.886], [2.556, 0.244, 12.509], [7.028, 7.069, 17.463], [3.133, 5.058, 13.125], [7.12, 6.701, 10.722], [5.891, 5.716, 6.99], [1.317, 1.88, 8.289], [0.708, 3.971, 6.793], [5.65, 1.072, 9.048], [7.528, 6.069, 16.259], [0.189, 0.71, 8.448], [9.818, 6.382, 7.457], [7.304, 9.937, 14.237], [0.458, 9.828, 7.614], [9.933, 0.17, 5.322], [6.586, 1.559, 10.219], [9.016, 1.282, 6.039], [0.59, 3.884, 11.573], [6.062, 6.858, 5.815], [10.236, 0.443, 9.927], [9.345, 1.273, 7.659], [4.539, 5.926, 7.881], [3.79, 7.827, 9.689], [2.402, 7.455, 7.351], [5.881, 6.55, 13.024], [9.585, 5.311, 5.148], [-0.278, 10.328, 11.395], [4.495, 4.46, 13.794], [4.741, 8.423, 7.402], [2.922, 9.474, 11.479], [6.529, 7.554, 11.918], [5.104, 2.772, 8.504], [8.552, 9.487, 13.32], [5.697, 9.625, 5.325], [1.774, 3.389, 7.858], [1.092, 6.337, 10.833], [5.662, 4.224, 6.39], [5.493, 8.759, 11.501], [3.788, 7.325, 8.158], [8.803, 0.165, 12.17], [3.944, 4.148, 23.138], [7.444, 9.401, 23.156], [5.694, 1.484, 22.041], [7.444, 0.369, 21.764], [1.404, 7.791, 15.325], [0.804, 4.49, 17.719], [5.696, 8.107, 23.525], [3.945, 2.895, 21.553], [7.448, 8.15, 21.571], [6.689, 10.105, 17.0], [3.621, 7.305, 17.673], [5.692, 5.296, 23.571], [5.691, 0.05, 23.577], [0.373, 1.916, 18.083], [6.258, 5.428, 15.404], [2.333, 5.677, 18.272], [4.131, 3.284, 19.479], [0.218, 8.167, 19.339], [5.894, 4.179, 19.495], [3.944, 0.368, 21.756], [0.478, 3.388, 19.432], [9.324, 0.611, 18.168], [3.944, 9.403, 23.153], [0.444, 0.369, 21.757], [0.444, 4.15, 23.143], [7.544, 3.149, 19.56], [3.946, 8.148, 21.57], [5.543, 0.488, 18.349], [7.443, 4.148, 23.142], [2.286, 4.419, 19.849], [2.194, 0.052, 23.574], [5.713, 1.662, 19.951], [4.122, 1.908, 17.87], [2.501, 5.485, 16.039], [2.196, 6.738, 22.05], [9.191, 2.856, 23.516], [8.847, 9.22, 18.782], [-0.181, 5.644, 13.399], [3.239, 7.276, 15.672], [7.386, 7.886, 19.411], [9.197, 8.109, 23.527], [4.118, 8.199, 19.441], [9.082, 1.544, 19.95], [8.226, 7.222, 15.335], [7.445, 5.624, 21.758], [9.193, 1.487, 22.045], [2.216, 7.259, 19.868], [9.196, 6.74, 22.051], [2.196, 5.297, 23.571], [9.142, 7.013, 19.959], [5.928, 9.349, 19.449], [9.182, 4.189, 19.515], [0.75, 9.936, 18.446], [2.195, 2.857, 23.509], [0.44, 2.896, 21.559], [9.195, 0.052, 23.578], [2.194, 1.486, 22.04], [7.444, 2.897, 21.556], [7.524, 1.935, 17.903], [9.194, 5.297, 23.571], [0.446, 5.621, 21.757], [9.302, 0.944, 16.134], [0.445, 8.147, 21.569], [6.742, 8.687, 15.747], [0.444, 9.403, 23.152], [5.695, 6.739, 22.05], [5.693, 2.854, 23.51], [2.181, 0.848, 18.08], [8.533, 4.835, 16.49], [2.293, 1.806, 19.843], [3.946, 5.622, 21.752], [2.194, 8.109, 23.523], [5.99, 1.412, 12.93], [0.162, 5.897, 16.016], [1.305, 8.076, 13.155], [3.768, 3.191, 15.985], [5.626, 6.94, 19.938], [3.023, 6.614, 13.535], [0.611, 7.04, 17.826], [4.95, 8.275, 15.272], [3.863, 4.418, 17.829], [9.437, 6.564, 11.298], [3.693, 9.968, 18.485], [7.87, 2.698, 15.84], [6.506, 4.206, 10.37], [2.285, 9.961, 13.903], [2.185, 1.486, 16.125], [0.526, 0.92, 14.782], [9.973, 9.323, 14.032], [-0.356, 2.955, 14.063], [5.796, 2.445, 15.378]]}, "run_times": ["melt and quench of 2 cells with the learned potential PET-MAD, 64 runs (163 atoms): 2,073 to 5,103 s each on 4 vCPUs (AMD EPYC, Intel Xeon).", "r²SCAN relaxation in VASP, 128 runs (163 atoms): 1,079 to 4,768 s each on 16 vCPUs (AMD EPYC, Intel Xeon).", "HSE06 single point in VASP, 4 runs (163 atoms): 1,829 to 2,457 s each on 16 vCPUs (AMD EPYC, Intel Xeon)."]}